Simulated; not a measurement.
{"formula": "LaTaO4", "space_group": "Pbca", "property": "band gap under pressure", "method": {"name": "r²SCAN, from cells of slightly less and more volume with the shape and atoms relaxed, at 0 K", "program": "dft", "known_error": "In our tests of r²SCAN on nine mostly stiff crystals without moments, the gap's dE/d ln V was on average 1.0 eV from the measured one and its dE/dP 7 meV per GPa, though a soft crystal's error per GPa can be many times that."}, "notes": ["The slopes leave out spin–orbit coupling, which can change them.", "The remaining notes are on the crystal's structure and ground state.", "A real form can lie above another if it is made at high pressure or temperature. DFT can also misrank two forms, as r²SCAN puts rutile above anatase, and hcp Co above bcc.", "In a wide-gap oxide of Ti, V, Nb, Ta, Mo or W, the gap in r²SCAN is typically 0 to 15% below the measured edge of absorption, by our tests."], "caution": "Some of these results are doubtful; see the notes after them.", "structure": {"cell": {"a": 7.523, "b": 7.962, "c": 11.1}, "sites": [["La", "8c", 0.247, 0.1275, 0.0262], ["Ta", "8c", 0.0003, 0.6156, 0.7503], ["O", "8c", 0.0021, 0.1265, 0.2472], ["O", "8c", 0.07, 0.122, 0.5801], ["O", "8c", 0.0685, 0.6266, 0.5793], ["O", "8c", 0.2499, 0.126, 0.8067]], "relaxed_in": "r²SCAN", "starting_structure": "a calculated one from the Materials Project"}, "values": {"gap_slope_with_pressure_meV_per_GPa": -28.0, "gap_slope_with_log_volume_eV": 4.26, "least_direct_gap_slope_with_log_volume_eV": null, "hydrostatic_bulk_modulus_GPa": 152}, "ground_state": {"method": "r²SCAN", "program": "dft", "energy_above_hull_meV_per_atom": 19, "band_gap_eV": 3.24, "band_gap_with_spin_orbit_eV": 3.22, "magnetic_order": "none"}, "notes_on_the_results": {"notes": ["With 2% less and more volume (steps of 0.02 in ln V), and the shape and atoms relaxed, the pressure changes by +3.20 and −2.89 GPa, which is a bulk modulus of 152 GPa. Each 1% of volume changes a by 0.23%, b by 0.18% and c by 0.59%.", "The r²SCAN gap changes by −89 meV when squeezed and by +82 meV when stretched, so dE/d ln V is 4.26 eV and dE/dP is −28.0 meV per GPa.", "The least direct gap is given no slope, since the cell folds the bands of a smaller one.", "A small strain leads to a lower energy, so the structure may be unstable, and these results are for it with its symmetry kept.", "The remaining notes are on the crystal's structure and ground state.", "The crystal's structure is within 0.1 Å of space group Pbcm.", "The crystal lies 19 meV per atom above another structure of this formula, a measured one (COD 1528966) in space group P2_1/c."]}, "run_times": {"this_property": ["r²SCAN relaxation in a fixed cell, 8 runs (48 atoms, 72 k-points): from 27 s (1 step) to 2.0 min (7 steps) on 16 vCPUs (AMD EPYC), summing to 11 min.", "r²SCAN single point with band energies, 3 runs (48 atoms, bands at 42 k-points): from 30 s (18 k-points) to 32 s (3×3×3 k-mesh) on 16 vCPUs (AMD EPYC), summing to 93 s.", "Together these used 3.3 vCPU-hours."]}}